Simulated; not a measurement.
{"series": "Binding of H₂PO₄⁻, to give Cd(II) with n × phosphate, at a net charge of +2 − n", "what_changes": "the number of ligands, n", "about": "These values are gathered from the members' own records, and the series may have further members that aren't given here. A pair of members is compared in the methods that have both. The methods disagree on it if two put it in opposite orders, each by more than any stated margin, and it's otherwise too close to tell if one is within that margin. Signs are counted likewise. A percentage is null where the mean size is within the margin. Agreement between methods doesn't show that they're right.", "quantities": [{"quantity": "log₁₀ K of binding, with 12 outer waters", "methods_and_checks": ["Single points in def2-TZVPD and SMD water, with any CCSD(T) in a local approximation (DLPNO) and near its basis limit, on B3LYP-D4's structures and vibrations of the lowest forms that a learned potential proposed, at 25 °C. Any CCSD(T) has ωB97M-V's outer waters. All methods share their arrangements, which scatter by about 6 kJ/mol a solute, so small differences between members may be chance. Against 553 binding constants that were measured, or follow from measured constants, ωB97M-V's values with 12 outer waters were 2.5 powers of ten off on average (50% of their mean size), with a mean error of +1.8. The other methods' average misses were: PBE0-D3(BJ) 3.3, r²SCAN-D4 2.9, CCSD(T) 2.5 (on 131). Between like-charged cases that differ only in the ion or the ligand, the 2741 changes were off by 67% of their measured mean size, and 92% of the 1754 of a power of ten or more had the right sign. Within one oxidation state, the 2708 changes were off by 67% of their measured mean size, and 92% of the 1736 of a power of ten or more had the right sign. The check of ωB97M-V, whose marks were 2 powers of ten, 50% and 85%, was missed."], "members": [{"member": "n = 1", "note": "[Cd(H₂O)₇]²⁺ + H₂PO₄⁻ ⇌ [Cd(H₂PO₄)(H₂O)₅]⁺ + 2 H₂O.", "ωB97M-V": 2.0, "PBE0-D3(BJ)": 5.1, "r²SCAN-D4": 2.5, "CCSD(T)": 3.1}, {"member": "n = 2", "note": "[Cd(H₂PO₄)(H₂O)₅]⁺ + H₂PO₄⁻ ⇌ [Cd(H₂PO₄)₂(H₂O)₄] + H₂O.", "ωB97M-V": 0.1, "PBE0-D3(BJ)": 0.1, "r²SCAN-D4": -0.2}], "agreement": {"margin": 0.5, "all methods": {"on_each_member's_sign": {"agree": 1, "disagree": 0, "too_close_to_tell": 1}, "on_each_pair's_order": {"agree": 1, "disagree": 0}}, "PBE0-D3(BJ) against ωB97M-V": {"on_each_member's_sign": {"agree": 1, "disagree": 0, "too_close_to_tell": 1}, "on_each_pair's_order": {"agree": 1, "disagree": 0}, "mean_difference": 1.55, "mean_absolute_difference_as_percent_of_the_mean_size": 147.6, "mean_absolute_difference_in_changes_between_members_as_percent_of_their_mean_size": 163.2}, "r²SCAN-D4 against ωB97M-V": {"on_each_member's_sign": {"agree": 1, "disagree": 0, "too_close_to_tell": 1}, "on_each_pair's_order": {"agree": 1, "disagree": 0}, "mean_difference": 0.1, "mean_absolute_difference_as_percent_of_the_mean_size": 38.1, "mean_absolute_difference_in_changes_between_members_as_percent_of_their_mean_size": 42.1}}}, {"quantity": "log₁₀ K of binding, with no outer waters", "methods_and_checks": ["Single points in def2-TZVPD and SMD water, with any CCSD(T) in a local approximation (DLPNO) and near its basis limit, on B3LYP-D4's structures and vibrations of the lowest forms that a learned potential proposed, at 25 °C. Each species' form was chosen by ωB97M-V, allowing for outer waters, and so needn't be its lowest without them, or in another method. Against 553 binding constants that were measured, or follow from measured constants, ωB97M-V's values with no outer waters were 9.3 powers of ten off on average (185% of their mean size), with a mean error of +9.3. The other methods' average misses were: PBE0-D3(BJ) 10.0, r²SCAN-D4 10.1, LC-ωPBE-D3(BJ) 10.4, CCSD(T) 9.1 (on 188). Between like-charged cases that differ only in the ion or the ligand, the 2741 changes were off by 121% of their measured mean size, and 93% of the 1754 of a power of ten or more had the right sign. Within one oxidation state, the 2708 changes were off by 120% of their measured mean size, and 93% of the 1736 of a power of ten or more had the right sign. The check of ωB97M-V, whose marks were 2 powers of ten, 50% and 85%, was missed."], "members": [{"member": "n = 1", "note": "[Cd(H₂O)₇]²⁺ + H₂PO₄⁻ ⇌ [Cd(H₂PO₄)(H₂O)₅]⁺ + 2 H₂O.", "ωB97M-V": 5.1, "PBE0-D3(BJ)": 6.5, "r²SCAN-D4": 5.2, "LC-ωPBE-D3(BJ)": 6.3, "CCSD(T)": 6.2}, {"member": "n = 2", "note": "[Cd(H₂PO₄)(H₂O)₅]⁺ + H₂PO₄⁻ ⇌ [Cd(H₂PO₄)₂(H₂O)₄] + H₂O.", "ωB97M-V": 7.2, "PBE0-D3(BJ)": 7.8, "r²SCAN-D4": 8.2, "LC-ωPBE-D3(BJ)": 7.8}], "agreement": {"margin": 0.5, "all methods": {"on_each_member's_sign": {"agree": 2, "disagree": 0}, "on_each_pair's_order": {"agree": 1, "disagree": 0}}, "PBE0-D3(BJ) against ωB97M-V": {"on_each_member's_sign": {"agree": 2, "disagree": 0}, "on_each_pair's_order": {"agree": 1, "disagree": 0}, "mean_difference": 1.0, "mean_absolute_difference_as_percent_of_the_mean_size": 16.3, "mean_absolute_difference_in_changes_between_members_as_percent_of_their_mean_size": 38.1}, "r²SCAN-D4 against ωB97M-V": {"on_each_member's_sign": {"agree": 2, "disagree": 0}, "on_each_pair's_order": {"agree": 1, "disagree": 0}, "mean_difference": 0.55, "mean_absolute_difference_as_percent_of_the_mean_size": 8.9, "mean_absolute_difference_in_changes_between_members_as_percent_of_their_mean_size": 42.9}, "LC-ωPBE-D3(BJ) against ωB97M-V": {"on_each_member's_sign": {"agree": 2, "disagree": 0}, "on_each_pair's_order": {"agree": 1, "disagree": 0}, "mean_difference": 0.9, "mean_absolute_difference_as_percent_of_the_mean_size": 14.6, "mean_absolute_difference_in_changes_between_members_as_percent_of_their_mean_size": 28.6}}}, {"quantity": "the product's shortest bond from the centre to that ligand, in Å", "methods_and_checks": ["B3LYP-D4 in C-PCM water, with no outer waters. Each species' form was chosen by ωB97M-V, allowing for outer waters, and so needn't be its lowest without them, or in another method."], "members": [{"member": "n = 1", "note": "In [Cd(H₂PO₄)(H₂O)₅]⁺.", "B3LYP-D4": 2.276}, {"member": "n = 2", "note": "In [Cd(H₂PO₄)₂(H₂O)₄].", "B3LYP-D4": 2.293}]}]}